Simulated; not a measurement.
{"formula": "Fe2Pd5Al", "space_group": "Pbam", "property": "altermagnetism and spin splitting", "method": {"name": "r²SCAN", "program": "dft", "known_error": "Its classing of a given order agreed with a second analysis for all 137 antiferromagnets in our tests, so it is as sure as the calculated order and structure."}, "notes": ["The remaining notes are on the crystal's structure and ground state.", "r²SCAN puts the magnetic metals Cr, Fe and Co too low in energy beside many of their compounds, so one that has been made can seem unstable, most of all where that element is among its competing phases.", "r²SCAN can give a metal moments that are too large, or that the real one lacks, and can choose the wrong order."], "values": {"is_altermagnet": false, "largest_spin_moment_within_a_sphere_μB": 3.45, "best_other_order_less_best_altermagnet_meV_per_magnetic_atom": -60}, "structure": {"cell": {"a": 5.363, "b": 10.478, "c": 4.044}, "sites": [["Fe", "4g", 0.1817, 0.1377, 0], ["Pd", "2b", 0, 0, 0.5], ["Pd", "4g", 0.187, 0.392, 0], ["Pd", "4h", 0.0788, 0.7392, 0.5], ["Al", "2d", 0, 0.5, 0.5]], "relaxed_in": "r²SCAN", "starting_structure": "a calculated one from the Alexandria database"}, "ground_state": {"method": "r²SCAN", "program": "dft", "energy_above_hull_meV_per_atom": 18, "magnetic_order": "antiferromagnetic"}, "notes_on_the_results": {"notes": ["In the calculated order, spins are parallel out to 3.57 Å, and opposed in all of the Fe–Fe pairs at 4.04 Å and in none at 4.47 Å. The real crystal's pattern can be another.", "It isn't an altermagnet, since a translation takes one spin's atoms to the other's, which makes the two spins' bands the same at every k-point. Of the orders that were searched, the best altermagnet lies 60 meV per Fe higher. That compares the best order of each sort on the structure and k-points of the search's rougher runs, and so leaves out what each gains by relaxing."]}}